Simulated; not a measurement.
{"formula": "YMn2Ga4", "space_group": "I4/mmm", "property": "magnetic ground state among collinear orders", "method": {"name": "r²SCAN", "program": "dft", "known_error": "On metals of V to Ni other than oxides and halides in our tests, it told rightly whether a magnet has a net moment or is an antiferromagnet in 82 of 96, made strong magnets' net moments 14% too large on average, and gave moments to 13 of 22 that have no magnetic order. Its competing phases and elements may have used any of our builds. Put on one zero, their energies agreed within 0.13 meV per atom in nine of ten, but about one magnetic run in fifty ended in another state."}, "notes": ["The moments are spins alone, and a site's is that within a sphere whose radius is about 0.4 of its atom's shortest bond.", "Plain r²SCAN's moments in the antiferromagnetic metals that we tested were about right where the measured ones are large, but 1 to 2 μB too high where those are about 2 μB or less. Plain r²SCAN also gives moments, small or large, to many metals that have no magnetic order."], "caution": "Some of these results are doubtful; see the notes after them.", "values": {"magnetic_order": "antiferromagnetic", "kind_of_order_is_decided_in_this_method": true, "net_moment_μB_per_formula_unit": 0.0, "site_moments_μB": {"Mn": [3.44, -3.44]}, "list_of_orders": [{"order": "the ground state's order (spins opposed in none of the Mn–Mn pairs at 2.65 Å and all at 4.69 Å)", "energy_meV_per_magnetic_atom": -53}, {"order": "spins opposed in none of the Mn–Mn pairs at 2.65 Å and half at 4.69 Å", "energy_meV_per_magnetic_atom": -19.3}, {"order": "spins opposed in half of the Mn–Mn pairs at 2.65 Å and half at 4.69 Å", "energy_meV_per_magnetic_atom": -17.9}, {"order": "spins opposed in half of the Mn–Mn pairs at 2.65 Å and all at 4.69 Å", "energy_meV_per_magnetic_atom": -9.3}, {"order": "parallel spins", "energy_meV_per_magnetic_atom": 0}, {"order": "spins opposed in all of the Mn–Mn pairs at 2.65 Å and all at 4.69 Å", "energy_meV_per_magnetic_atom": 43}]}, "structure": {"cell": {"a": 6.634, "c": 5.285}, "sites": [["Y", "2a", 0, 0, 0], ["Mn", "4d", 0, 0.5, 0.25], ["Ga", "8h", 0.3045, 0.3045, 0]], "relaxed_in": "r²SCAN", "starting_structure": "a calculated one from the Alexandria database"}, "ground_state": {"method": "r²SCAN", "program": "dft", "energy_above_hull_meV_per_atom": 72}, "notes_on_the_results": {"notes": ["By their coarse meshes of k-points, the list's energies can be several meV off.", "Spins are parallel out to 2.64 Å, and opposed in all of the Mn–Mn pairs at 4.69 Å and in none at 5.29 Å. The spins form alternating (100) layers, 3.3 Å apart.", "This is the lowest state found from ten collinear starts. The list's distances and energies, per Mn, are from rougher runs with fewer k-points, on the structure relaxed from parallel spins. With the two compared states relaxed and with the full k-points, this state lies 56 meV per Mn below parallel spins. The list leaves out further states, from +13.1 up."]}}